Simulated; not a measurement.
{"formula": "HfPd2Au2", "space_group": "C2/m", "property": "orbital make-up of the electronic states", "method": {"name": "r²SCAN, with Löwdin's projections of the states", "program": "our DFT code", "known_error": "In our tests on 61 crystals, our DFT code and VASP agreed within 0.05 eV on a centre and 1 point on a share nine times in ten, but another choice of orbitals often changes a share by 10 to 60% of itself, and typically moves a centre by 0.1 eV, or by 0.3 for an early metal's d and 0.7 for a metal's p."}, "notes": ["Our DFT code projects the states on free atoms' orbitals, made orthogonal by Löwdin's method, and our own script averages over energy, so counts and shares are approximate.", "A shell's centre is the mean energy of the middle 80% of its filled states, over all its element's atoms, and its marks are the means around their 10% and 90% points. Its count includes its share of the bonds, so a formally empty shell has one too.", "Energies are from the Fermi level, and states are counted down to −12 eV, or −17 for Hf 5d. A shell may have gaps between its marks, so its centre is a mean and needn't be a level. Weight in a distant band can pull a mark far out, and the centre too.", "Densities of states are of both spins, and are converged to about 5%, except beside narrow peaks and in dips. Those at the Fermi level are averaged over about 0.1 eV, so beside a steep edge they take in its tail.", "The rest of the states lies in shells that aren't named, such as most elements' outer s, or in no orbital, as between the atoms. Most metals' empty p shells aren't projected on, so their neighbours' counts and shares take in part of that weight.", "These states are calculated without spin–orbit coupling, which would split Au 5d and Hf 5d."], "values": {"filled_shells": {"Hf 5d": {"electrons_per_atom": 2.9, "centre_eV": -3.05, "lower_mark_eV": -6.1, "upper_mark_eV": -0.3}, "Pd 4d": {"electrons_per_atom": 9.3, "centre_eV": -2.85, "lower_mark_eV": -5.2, "upper_mark_eV": -1.4}, "Au 5d": {"electrons_per_atom": 9.6, "centre_eV": -4.8, "lower_mark_eV": -6.2, "upper_mark_eV": -2.4}}, "states_at_the_fermi_level_per_eV_per_atom": 0.43, "mean_states_per_eV_per_atom_in_ranges_from_the_fermi_level": {"−1.5 to 0 eV": 0.65, "−0.3 to 0 eV": 0.47, "0 to 0.3 eV": 0.38, "0 to 1.5 eV": 0.25}, "shares_at_the_fermi_level_percent": {"Hf 5d": 38, "Pd 4d": 17, "Au 5d": 7, "the rest": 38}, "states_at_the_fermi_level_per_eV_per_atom_of_its_element": {"Hf 5d": 0.81, "Pd 4d": 0.18, "Au 5d": 0.071}}, "structure": {"cell": {"a": 9.217, "b": 3.95, "c": 9.196, "beta": 90.39}, "sites": [["Hf", "4i", 0.2455, 0, 0.244], ["Pd", "4i", 0.3483, 0, 0.9475], ["Pd", "4i", 0.4491, 0, 0.6532], ["Au", "4i", 0.0517, 0, 0.8513], ["Au", "4i", 0.1495, 0, 0.5488]], "relaxed_in": "r²SCAN", "starting_structure": "a calculated one from the Alexandria database"}, "ground_state": {"method": "r²SCAN", "program": "our DFT code", "energy_above_hull_meV_per_atom": 5, "magnetic_order": "none"}, "notes_on_the_results": {"notes": ["Within 1.5 eV of the Fermi level the density of states, per eV and atom and averaged over about 0.1 eV, is highest (1.11) at −1.45 eV. Within 1.5 eV of the Fermi level it is lowest (0.16) at +1.35 eV."]}, "run_times": {"this_property": ["Our DFT code, r²SCAN single point with density of states (10 atoms, 400 k-points, 2,268-point k-mesh for the density of states): 61 s on 16 vCPUs (AMD EPYC)."]}}